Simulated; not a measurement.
{"formula": "NaLiTeCl6", "space_group": "P-31c", "property": "orbital make-up of the electronic states", "method": {"name": "r²SCAN+rVV10, with Löwdin's projections of the states", "program": "our DFT code", "known_error": "In our tests on 61 crystals, our DFT code and VASP agreed within 0.05 eV on a centre and 1 point on a share nine times in ten, but another choice of orbitals often changes a share by 10 to 60% of itself, and typically moves a centre by 0.1 eV, or by 0.3 for an early metal's d and 0.7 for a metal's p."}, "notes": ["Our DFT code projects the states on free atoms' orbitals, made orthogonal by Löwdin's method, and our own script averages over energy, so counts and shares are approximate.", "A shell's centre is the mean energy of the middle 80% of its filled states, over all its element's atoms, and its marks are the means around their 10% and 90% points. Its count includes its share of the bonds, so a formally empty shell has one too.", "Energies are from the valence-band top, and states are counted down to −17 eV. A shell may have gaps between its marks, so its centre is a mean and needn't be a level. Weight in a distant band can pull a mark far out, and the centre too.", "The shares of the highest filled and the lowest empty state are means over any states that are degenerate with them. Those within 0.3 eV can differ, since a flatter band nearby can outweigh that state.", "The rest of the states lies in shells that aren't named, such as most elements' outer s, or in no orbital, as between the atoms. Most metals' empty p shells aren't projected on, so their neighbours' counts and shares take in part of that weight.", "These states are calculated without spin–orbit coupling, which would split Te 5p.", "The remaining notes are on the crystal's structure and ground state.", "The gap of a halide in r²SCAN+rVV10 is typically 25 to 35% too narrow, by our tests.", "With spin–orbit coupling a gap in r²SCAN+rVV10 is usually too narrow, so it needn't be nearer the real one than the gap without."], "values": {"filled_shells": {"Te 5s": {"electrons_per_atom": 2.0, "centre_eV": -10.26, "lower_mark_eV": -15.5, "upper_mark_eV": -0.1}, "Te 5p": {"electrons_per_atom": 2.6, "centre_eV": null, "lower_mark_eV": null, "upper_mark_eV": -4.3}, "Cl 3p": {"electrons_per_atom": 5.5, "centre_eV": -1.87, "lower_mark_eV": -4.0, "upper_mark_eV": -0.7}}, "shares_within_0.3_eV_of_the_valence_band_top_percent": {"Cl 3p": 82, "Te 5s": 17, "the rest": 1}, "shares_within_0.3_eV_of_the_conduction_band_bottom_percent": {"Te 5p": 53, "Cl 3p": 38, "the rest": 9}, "shares_of_the_highest_filled_state_percent": {"Cl 3p": 83, "Te 5s": 16, "the rest": 1}, "shares_of_the_lowest_empty_state_percent": {"Te 5p": 51, "Cl 3p": 34, "the rest": 15}}, "structure": {"cell": {"a": 6.484, "c": 12.109}, "sites": [["Na", "2b", 0, 0, 0], ["Li", "2c", "1/3", "2/3", 0.25], ["Te", "2d", "2/3", "1/3", 0.25], ["Cl", "12i", -0.0018, 0.354, 0.6303]], "relaxed_in": "r²SCAN+rVV10", "starting_structure": "a calculated one from the Alexandria database"}, "ground_state": {"method": "r²SCAN+rVV10", "program": "our DFT code", "energy_above_hull_meV_per_atom": 9, "magnetic_order": "none"}, "notes_on_the_results": {"notes": ["Part of Te 5p lies far down, among the s bands, which pull its lower mark down to −14.4 eV, and can pull its centre too, which comes out at −5.57 eV, so neither is given as a value."]}, "run_times": {"this_property": ["Our DFT code, r²SCAN+rVV10 single point with density of states (18 atoms, 75 k-points, 500-point k-mesh for the density of states): 28 s on 16 vCPUs (Intel Xeon)."]}}